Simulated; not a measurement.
{"subject": "Segregation of Al in place of Ru to the coincidence interface of RuAl(110) with Si-terminated 3C-SiC(111)", "series": ["Guests in place of Ru at the coincidence interface of RuAl(110) with Si-terminated 3C-SiC(111), in which the guest changes", "Al in place of Ru at the interfaces of RuAl (CsCl type), in which the other material or the faces that meet changes"], "method": "Plane-wave PAW r²SCAN, at a cutoff of 450 eV, with no spin–orbit coupling, zero-point energy or entropy. The periodic cell has 316 sites and one guest for every 1.64 nm² of the interface, 12.3 Å from its images. Its size is fixed, and its second interface, whose atoms are held, is 12.6 Å away across the RuAl. The learned potential PET-MAD proposed forms at the interface from 104 starts. r²SCAN relaxed 8 of those forms, mostly the likeliest to be lowest. The perfect crystal, in a cell of 128 sites, was searched likewise. A guest beside a vacancy wasn't tried, and a large one may lie lower there. Nor was it tried on the sites of the SiC or inside that, where it may lie lower. Relaxations ran to 0.015 eV/Å, looser than the program's default, on 3 k-points with a Gaussian smearing of 0.25 eV. Each energy is a single point on 15 k-points, at a smearing of 0.15 eV, with a search for lower electronic states, extrapolated to no smearing. In those the program solves a few k-points and interpolates to the rest, which isn't its default, and the search's trials take a coarser mesh. The other cells' meshes are about as dense. The other methods are such single points on r²SCAN's lowest structures, scaled to their own volume of RuAl: PBEsol (390 eV, lengths × 0.9975) and RPBE (390 eV, lengths × 1.0131). Neighbours are an element's atoms up to 1.25 times as far as its nearest. A segregation energy is a form's energy less that of the guest's lowest form in the perfect crystal, so a negative one means that the interface binds it. The perfect crystal's lowest form was also relaxed in r²SCAN in a cell of 432 sites. That changes its lowest energy by -0.13 eV in r²SCAN, and the segregation energies count from there. PBEsol and RPBE take r²SCAN's change. Whether the guest would dissolve or precipitate isn't tested.", "known_errors": "In our tests on 6 cases at interfaces, twice the area moved the lowest segregation energy by 0.04 eV on average (8% of the mean size, and at most 0.11 eV), and the change in the work of separation by 0.07 eV on average (8% of the mean size, and at most 0.18 eV). Harder searches on other potentials found a form over 0.05 eV lower, in the bulk or at the interface, in none of 20 random cases, and on the faces in 4 of 20. None of those tests had a compound wire or SiO2. ", "lab_check": "Too few measurements could be compared to pass or fail our segregation energies at interfaces. Against the only one, a loosely measured enthalpy at Al's interface with Al₂O₃, r²SCAN bound the guest too weakly, by 57% of the measured size.", "clean_interface": {"method": "r²SCAN", "surface_cells_of_wire_and_partner": [13, 20], "angle_between_their_shortest_lattice_vectors_deg": 16.1, "wire_strain_percent": 0, "partner_principal_strains_percent": [0.8, -1.3], "wire_thickness_A": 12.6, "partner_thickness_A": 10.4, "wire_atoms_in_a_full_layer": 26, "wire_atoms_added_at_the_interface": 0, "wires_outer_layers": [{"atoms": 26, "spacing_from_the_partners_first_layer_A": 2.27}], "pairs_across_the_interface": {"Al-C": {"shortest_A": 3.01}, "Al-Si": {"shortest_A": 2.57, "within_2.78_A": {"pairs_per_nm2": 5.5, "mean_A": 2.66}}, "Ru-C": {"shortest_A": 2.39, "within_2.66_A": {"pairs_per_nm2": 2.4, "mean_A": 2.45}}, "Ru-Si": {"shortest_A": 2.36, "within_3.08_A": {"pairs_per_nm2": 14.7, "mean_A": 2.55}}}, "work_of_separation_J_m2": 3.78, "work_of_parting_one_layer_within_the_wire_J_m2": 4.19, "found_by": "learned potentials' searches over translations and the number of the wire's formula units, with the lowest forms relaxed in r²SCAN. The orientation and termination were chosen, and the interface was kept sharp."}, "doubts": ["Some of these results are doubtful; see the notes after them."], "in_the_perfect_crystal": [{"form": "in place of Ru", "r²SCAN": {"site_without_the_guest": {"neighbours": "8 Al at a mean 2.58 Å and 6 Ru at a mean 2.98 Å", "Voronoi_volume_A3": 13.3}, "guest_to_neighbours_A": {"Al": [2.72, 2.72, 2.72, 2.72, 2.72, 2.72, 2.72, 2.72], "Ru": [2.88, 2.88, 2.88, 2.88, 2.88, 2.88]}, "guest_Voronoi_volume_A3": 14.4, "largest_move_of_the_host_A": 0.14, "guest_Bader_charge_e": 0.66}}], "at_the_interface": [{"form": "in place of Ru, 1.1 Å from the plane", "such_places_per_nm2": 0.61, "r²SCAN": {"site_without_the_guest": {"neighbours": "1 Si at a mean 2.40 Å, 6 Al at a mean 2.60 Å, 4 Ru at a mean 2.96 Å and 2 C at a mean 3.27 Å", "Voronoi_volume_A3": 14.1}, "guest_to_neighbours_A": {"Al": [2.59, 2.6, 2.69, 2.74, 2.75, 2.75], "Ru": [2.62, 2.74, 2.79, 2.81], "Si": [2.7, 3.34], "C": [3.34, 3.62, 4.1]}, "guest_Voronoi_volume_A3": 14.8, "largest_move_of_the_host_A": 0.26, "guest_Bader_charge_e": 1.45, "segregation_energy_eV": -0.29}}, {"form": "in place of Ru, 3.3 Å from the plane", "such_places_per_nm2": 0.61, "r²SCAN": {"site_without_the_guest": {"neighbours": "8 Al at a mean 2.56 Å and 6 Ru at a mean 2.98 Å", "Voronoi_volume_A3": 13.0}, "guest_to_neighbours_A": {"Al": [2.63, 2.68, 2.7, 2.72, 2.73, 2.74, 2.74, 2.76], "Ru": [2.78, 2.79, 2.82, 2.84, 2.86, 2.95]}, "guest_Voronoi_volume_A3": 14.1, "largest_move_of_the_host_A": 0.21, "guest_Bader_charge_e": 1.15, "segregation_energy_eV": -0.11}}, {"form": "in place of Ru, 3.2 Å from the plane", "such_places_per_nm2": 0.61, "r²SCAN": {"site_without_the_guest": {"neighbours": "8 Al at a mean 2.58 Å and 6 Ru at a mean 3.06 Å", "Voronoi_volume_A3": 13.3}, "guest_to_neighbours_A": {"Al": [2.64, 2.66, 2.7, 2.7, 2.72, 2.77, 2.79, 2.81], "Ru": [2.68, 2.76, 2.77, 2.77, 2.85]}, "guest_Voronoi_volume_A3": 14.1, "largest_move_of_the_host_A": 0.29, "guest_Bader_charge_e": 1.21, "segregation_energy_eV": -0.08}}, {"form": "in place of Ru, 1.1 Å from the plane", "such_places_per_nm2": 0.61, "r²SCAN": {"site_without_the_guest": {"neighbours": "2 Si at a mean 2.72 Å, 6 Al at a mean 2.61 Å, 4 Ru at a mean 2.98 Å and 2 C at a mean 3.33 Å", "Voronoi_volume_A3": 14.2}, "guest_to_neighbours_A": {"Al": [2.61, 2.63, 2.7, 2.71, 2.74, 2.79], "Ru": [2.62, 2.68, 2.8, 2.82], "Si": [2.78, 3.14], "C": [3.28, 3.7, 4.0]}, "guest_Voronoi_volume_A3": 14.8, "largest_move_of_the_host_A": 0.33, "guest_Bader_charge_e": 1.41, "segregation_energy_eV": -0.03}}, {"form": "in place of Ru, 1.1 Å from the plane", "such_places_per_nm2": 0.61, "r²SCAN": {"site_without_the_guest": {"neighbours": "1 Si at a mean 2.36 Å, 6 Al at a mean 2.60 Å, 4 Ru at a mean 2.96 Å and 3 C at a mean 3.51 Å", "Voronoi_volume_A3": 14.1}, "guest_to_neighbours_A": {"Si": [2.59], "Al": [2.62, 2.64, 2.7, 2.75, 2.75, 2.75], "Ru": [2.67, 2.75, 2.85, 2.85], "C": [3.38, 3.7, 3.89]}, "guest_Voronoi_volume_A3": 15.0, "largest_move_of_the_host_A": 0.25, "guest_Bader_charge_e": 1.29, "segregation_energy_eV": -0.02}}, {"form": "in place of Ru, 1.2 Å from the plane", "such_places_per_nm2": 0.61, "r²SCAN": {"site_without_the_guest": {"neighbours": "1 Si at a mean 2.45 Å, 6 Al at a mean 2.60 Å, 4 Ru at a mean 2.97 Å and 4 C at a mean 3.67 Å", "Voronoi_volume_A3": 14.2}, "guest_to_neighbours_A": {"Al": [2.62, 2.65, 2.67, 2.73, 2.77, 2.8], "Ru": [2.65, 2.68, 2.76, 2.89], "Si": [2.77, 3.19], "C": [3.37, 3.79, 3.96, 4.18]}, "guest_Voronoi_volume_A3": 15.0, "largest_move_of_the_host_A": 0.31, "guest_Bader_charge_e": 1.3, "segregation_energy_eV": 0.16}}, {"form": "in place of Ru, 3.3 Å from the plane (the tightest site)", "such_places_per_nm2": 0.61, "r²SCAN": {"site_without_the_guest": {"neighbours": "8 Al at a mean 2.55 Å and 6 Ru at a mean 3.00 Å", "Voronoi_volume_A3": 12.9}, "guest_to_neighbours_A": {"Al": [2.64, 2.64, 2.67, 2.7, 2.71, 2.72, 2.73, 2.73], "Ru": [2.73, 2.83, 2.89, 2.9, 2.93, 3.05]}, "guest_Voronoi_volume_A3": 14.1, "largest_move_of_the_host_A": 0.22, "guest_Bader_charge_e": 0.88, "segregation_energy_eV": 0.35}}, {"form": "in place of Ru, 1.2 Å from the plane (the roomiest site)", "such_places_per_nm2": 0.61, "r²SCAN": {"site_without_the_guest": {"neighbours": "1 C at a mean 2.39 Å, 3 Si at a mean 2.58 Å, 6 Al at a mean 2.77 Å and 4 Ru at a mean 3.22 Å", "Voronoi_volume_A3": 14.6}, "guest_off_that_site_A": 0.71, "guest_to_neighbours_A": {"Si": [2.62, 3.26], "Al": [2.62, 2.66, 2.67, 2.69, 2.76, 2.78], "Ru": [2.8, 2.84, 2.93, 2.98], "C": [3.13, 3.84]}, "guest_Voronoi_volume_A3": 15.3, "largest_move_of_the_host_A": 0.36, "guest_Bader_charge_e": 1.04, "segregation_energy_eV": 0.76}}], "lowest_form": {"segregation_energy_eV": {"r²SCAN": -0.29, "PBEsol": -0.4, "RPBE": -0.37}, "agreement": "The methods agree on the sign. In r²SCAN, PBEsol and RPBE the interface binds the guest. They span 0.11 eV, or 28% of the largest."}, "cohesion": {"method": "The cell is parted between its two materials by 13 Å of vacuum, with a dipole correction, and relaxed. The change in the work of separation is the guest's energy on the faces less that in its lowest form at the interface (Rice and Wang's measure), so a positive one strengthens it and a negative one embrittles it. This is ideal brittle parting, with no plasticity, and it matters only as far as the guest gathers there. r²SCAN relaxed 4 of the potential's forms on the faces. The two materials stay joined at the cell's second interface.", "lab_check": "This sort missed its lab check, of the sign of a guest's effect on adhesion. With the guest in the lowest form that counted on either face, r²SCAN (in some cases r²SCAN+rVV10) had the right sign in 12 of 13 cases where it lowers a measured adhesion, and in 6 of 11 where it raises one (3 of 11 before we found values on oxides' faces unsound, and stopped counting them). With the guest kept on the wire's face those were 9 of 13 and 9 of 11. Most of the measurements are loose, and a bare face can be far more reactive than a real one.", "doubts": ["Some of these results are doubtful; see the notes after them."], "with_the_guest_on_the_face_of_the_wire": {"form": "in place of Ru, in the outermost plane of the face of RuAl", "r²SCAN": {"site_without_the_guest": {"neighbours": "6 Al at a mean 2.58 Å and 4 Ru at a mean 2.98 Å"}, "guest_to_neighbours_A": {"Al": [2.73, 2.73, 2.74, 2.74, 2.74, 2.75], "Ru": [2.77, 2.77, 2.98, 2.98]}, "largest_move_of_the_host_A": 0.22, "guest_Bader_charge_e": 0.67, "change_in_work_function_eV": -0.01, "segregation_energy_eV": -0.99}, "change_in_work_of_separation_eV_per_guest": {"r²SCAN": -0.7, "PBEsol": -0.76, "RPBE": -0.58}, "at_this_coverage": {"r²SCAN": {"J_m2": -0.07, "percent_of_the_clean_work": -1.8}}, "agreement": "The methods agree on the sign. In r²SCAN, PBEsol and RPBE it lowers the work of separation of the interface. They span 0.18 eV, or 24% of the largest."}, "with_the_guest_on_the_face_of_the_other_material": {"form": "1.7 Å beyond the outermost plane of the face of SiC, with one Ru site left empty on the other face", "r²SCAN": {"site_without_the_guest": {"neighbours": "6 Al at a mean 2.58 Å and 4 Ru at a mean 2.98 Å"}, "guest_to_neighbours_A": {"C": [2.41], "Si": [2.44, 2.44, 2.44]}, "largest_move_of_the_host_A": 0.32, "guest_Bader_charge_e": 1.32, "change_in_work_function_eV": 0.19, "segregation_energy_eV": -0.39}, "change_in_work_of_separation_eV_per_guest": {"r²SCAN": -0.09, "PBEsol": -0.48, "RPBE": -0.33}, "at_this_coverage": {"r²SCAN": {"J_m2": -0.01, "percent_of_the_clean_work": -0.2}}, "agreement": "The methods agree on the sign. In r²SCAN, PBEsol and RPBE it lowers the work of this parting, which isn't the easiest. They span 0.39 eV, or 81% of the largest."}, "notes_on_the_results": {"doubts": ["In r²SCAN, PBEsol and RPBE, on the faces, the cell without the guest is magnetic, and the guest can change its moments."]}}, "structure": {"about": "The lowest form at the interface, relaxed in r²SCAN, in Å, from the guest outwards. The interface is normal to z.", "cell": [[-8.948, 8.436, 0.0], [-5.965, -12.655, 0.0], [-0.541, -0.177, 22.971]], "atoms": "Al 0.00 0.00 0.00; Al 1.54 -0.05 -2.08; Al -1.62 -0.03 -2.04; Ru 2.61 -0.02 0.27; Al 1.47 -2.25 0.01; Si -0.92 -0.09 2.53; Ru -0.03 2.00 -1.86; Al -1.56 -2.25 0.06; Al -1.51 2.29 0.09; Al 1.55 2.27 0.12; Ru -2.69 0.12 0.72; Ru -0.07 -2.07 -1.90; Si 2.09 0.77 2.49; C 0.32 1.21 3.10; C -0.45 -1.79 3.11; Si 1.31 -2.22 2.55; Si -0.16 2.98 2.51; Ru -0.04 -0.03 -4.04; Ru 2.92 2.08 -1.97; Ru -3.02 2.03 -1.87; C -2.68 0.35 3.09; Ru 2.94 -2.16 -1.95; Ru -3.02 -2.13 -1.89; C 2.54 -0.93 3.19; Ru 0.01 4.23 0.35; Ru 0.09 -4.30 0.22; Si -1.73 -3.13 2.49; Si -3.15 2.11 2.52; Al 4.38 -0.05 -1.84; Al -1.53 2.08 -4.01; Si -3.93 -0.95 2.54; Al 1.45 2.08 -4.05; Al 4.31 2.07 0.07; Al 1.46 -2.15 -4.04; Al -1.53 -2.14 -4.05; Al -1.50 4.21 -1.84; Al 1.43 4.22 -1.87; Al -4.51 -0.05 -1.84; Al 4.36 -2.20 0.07; Al -1.50 -4.26 -1.90; Al 1.42 -4.26 -1.99; Al -4.41 -2.22 0.10; Al -4.52 2.06 0.14; C -1.90 3.29 3.22; C 3.32 2.04 3.18; Ru 2.99 -0.03 -4.06; Ru -3.06 -0.04 -4.04; Si 4.27 -1.32 2.56; Si 0.32 1.19 5.02; Ru -3.05 4.21 0.27; Ru 3.02 4.24 0.18; Ru 2.93 -4.32 0.20; Ru -2.95 -4.34 0.42; Si 2.81 3.74 2.51; Si -0.43 -1.79 5.03; C 1.82 -3.87 3.23; C -3.43 -2.62 3.17; C 1.12 4.10 3.30; Si 0.52 -5.05 2.50; Si -2.67 0.33 5.04; Ru 5.68 -0.02 0.73; C 0.81 -0.51 5.66; Si 2.56 -0.93 5.08; Ru -0.04 4.20 -3.97; C -1.19 -4.73 3.26; Ru -0.05 -4.26 -4.04; Si 5.05 1.65 2.57; Ru -5.87 -0.25 0.75; C -1.42 1.58 5.66; Si -2.46 4.94 2.48; Si 3.55 -4.27 2.48; C -2.17 -1.36 5.65; Si 0.52 5.69 2.52; Al 1.46 -0.03 -6.12; Al -1.53 -0.04 -6.14; C -4.89 2.48 3.18; Si -1.91 3.29 5.08; Al 4.44 2.09 -4.05; Al 4.45 -2.17 -4.00; C 5.57 -0.08 3.09; Al -4.51 2.07 -4.00; Si 3.31 2.03 5.06; C 1.57 2.42 5.71; Al 4.43 4.18 -1.98; Al -4.53 -2.15 -4.01; Al 4.44 -4.27 -1.90; Al -4.51 -4.25 -1.82; C -5.66 -0.46 3.10; Ru -0.04 2.08 -6.12; Al -1.56 6.28 0.16; C 4.77 -3.01 3.18; Ru -3.00 4.17 -3.95; Ru -0.01 -2.16 -6.12; Al 1.43 6.34 0.11; Si -4.53 -3.98 2.41; Al -1.41 -6.35 0.06; Ru 2.93 4.19 -4.02; Ru 5.89 2.02 -1.91; Ru -3.03 -4.24 -3.98; Ru 2.95 -4.28 -4.00; Ru -5.99 -2.14 -1.85; Ru -0.05 6.35 -1.87; Si -3.42 -2.63 5.05; Al 1.42 -6.49 0.16; Si 1.82 -3.87 5.09; Si 1.08 4.12 5.12; C 0.08 -3.46 5.70; Ru 0.00 -6.39 -1.97; C 3.82 0.33 5.67; Si -2.47 -5.90 2.54; C 3.06 -2.61 5.72; Si -1.18 -4.72 5.10; C -1.20 6.20 3.17; Ru 5.92 -0.04 -3.97; Ru -3.01 2.06 -6.12; Ru 2.96 2.09 -6.15; Ru 2.97 -2.15 -6.13; Ru -3.03 -2.14 -6.12; C 4.05 5.03 3.16; Ru -5.99 -0.05 -3.99; C -4.40 0.75 5.65; Ru 2.95 6.32 -1.92; Ru -3.03 6.34 -1.86; Ru 2.94 -6.42 -1.86; C -0.67 4.54 5.71; Si -4.90 2.46 5.07; Si 5.56 -0.10 5.04; C 1.04 -6.77 3.17; Al -1.53 4.19 -6.09; Al 1.46 4.20 -6.12; Si -6.92 -1.73 2.53; Al 4.45 -0.03 -6.12; Si 4.78 -3.03 5.06; Al 1.47 -4.26 -6.12; Si -5.66 -0.49 5.04; Al 1.45 6.31 -4.01; C 6.29 2.90 3.17; Al -1.53 6.30 -4.00; Si 0.81 -0.52 7.56; Al 7.34 2.07 0.04; Al -1.55 -4.25 -6.14; Al -4.53 -0.04 -6.15; Al -1.53 -6.36 -4.04; Al 1.47 -6.37 -4.05; C -2.93 -4.32 5.68; C -3.65 3.72 5.69; Si -1.42 1.58 7.56; C 1.76 7.01 3.20; C -5.16 -2.20 5.63; Si -2.17 -1.38 7.56; C 4.56 3.29 5.68; Si 2.77 -7.15 2.58; Si -1.18 6.22 5.05; Si 1.57 2.42 7.59; Si 4.05 5.00 5.05; C 2.33 5.39 5.72; Ru -0.02 -0.03 -8.23; C -0.93 -0.11 8.18; C 2.32 -5.57 5.71; Si 0.08 -3.46 7.58; Si -0.19 -8.03 2.46; Si -1.61 7.88 2.50; Si 3.82 0.32 7.58; Ru -0.17 8.47 0.53; C 2.07 0.72 8.21; Ru -0.09 -8.50 0.15; Al -1.48 -2.14 -8.13; Si 1.05 -6.80 5.05; Si 6.28 2.88 5.05; C 1.33 -2.20 8.19; Al 1.43 2.10 -8.21; Si 3.06 -2.61 7.60; Al -1.52 2.07 -8.22; C -0.67 -6.41 5.71; Al 1.52 -2.14 -8.21; Al 4.45 4.20 -6.13; Al 4.46 -4.27 -6.08; C -0.17 2.83 8.20; Al 7.42 2.07 -4.00; Al -4.50 -4.25 -6.11; Ru 2.94 0.00 -8.23; Al -1.53 8.42 -1.84; Ru -0.03 6.30 -6.10; Si -4.40 0.73 7.57; Ru 5.94 2.09 -6.16; Ru -3.01 -0.06 -8.29; Al 1.47 -8.52 -1.90; Ru -0.03 -6.36 -6.16; Ru -6.03 -2.15 -6.12; Si 1.80 7.05 5.06; Si -0.66 4.54 7.59; C 6.81 1.17 5.62; C -1.66 -3.07 8.19; C -3.16 2.01 8.18; C -3.90 -0.96 8.17; Si -2.91 -4.32 7.57; Si -3.65 3.71 7.58; C -2.91 6.66 5.68; Ru -0.04 4.22 -8.23; Ru -3.04 6.28 -6.09; Ru 2.96 6.31 -6.14; Ru -0.01 -4.26 -8.26; Ru -0.03 8.42 -3.97; Ru 2.96 -6.37 -6.13; C 0.06 7.49 5.65; Ru -0.02 -8.48 -4.03; C 4.33 -1.36 8.23; Si -5.16 -2.21 7.54; Si 4.56 3.28 7.57; C 2.83 3.69 8.20; Si 2.32 5.39 7.58; Al -4.47 2.05 -8.23; Al -4.58 -2.13 -8.16; Al 4.42 -2.14 -8.25; Al 4.47 2.09 -8.29; Ru -3.02 4.16 -8.21; C -0.38 9.20 3.02; Si 2.32 -5.58 7.59; C 0.59 -5.15 8.21; Ru 2.97 4.19 -8.26; Ru 2.98 -4.28 -8.21; C 5.07 1.58 8.17; Ru -3.03 -4.20 -8.30; C -2.39 4.94 8.21; C 3.56 -4.32 8.21; Si -0.67 -6.41 7.59; C 0.59 5.80 8.18; Ru 5.92 -0.03 -8.19; Si -0.94 -0.10 10.07; C -4.65 -3.90 8.15; Si 6.80 1.16 7.54; Ru -6.01 -0.01 -8.26; C 1.57 -8.51 5.66; Si 2.07 0.70 10.11; Al 1.44 0.01 -10.29; Si 1.31 -2.19 10.08; Al -1.59 6.29 -8.13; Al -1.53 -0.04 -10.30; Si -0.40 9.17 4.99; C -2.40 -6.01 8.21; Al 1.51 6.29 -8.21; Ru -0.02 -2.06 -10.27; Al -1.53 8.39 -6.08; Si -2.90 6.65 7.58; Si -0.14 2.82 10.11; Al -1.50 -6.35 -8.26; Al 1.45 -6.36 -8.27; Ru 0.03 2.10 -10.33; Al 1.47 -8.46 -6.13; Si 0.07 7.49 7.55; Si -1.66 -3.05 10.11; Si -3.15 2.00 10.06; C 0.32 1.10 10.72; C -0.43 -1.78 10.66; C -6.89 -1.79 8.16; Ru -2.97 -2.25 -10.20; Si -3.90 -1.00 10.09; Ru 2.90 -2.11 -10.39; Ru 3.01 2.11 -10.41; C -2.71 0.31 10.71; C 2.60 -0.98 10.73; Ru -3.00 2.02 -10.48; Si 2.81 3.69 10.09; Si 4.32 -1.39 10.14; Al -1.54 4.15 -10.21; Al 4.41 -0.06 -10.23; Al 1.56 -4.18 -10.23; Al 1.47 4.24 -10.28; Al -4.56 -0.02 -10.27; Al -1.43 -4.26 -10.30; Al 7.44 2.07 -8.28; C 2.81 -7.28 8.22; C 3.33 1.99 10.65; Si 0.60 -5.13 10.09; Si 5.06 1.60 10.07; C -1.89 3.20 10.77; C 1.10 4.10 10.64; C -1.66 7.91 8.19; Si 1.57 -8.53 7.57; Si -2.38 4.95 10.12; C -3.38 -2.67 10.67; Si 3.55 -4.30 10.09; C -0.16 -8.11 8.20; C 1.83 -3.85 10.74; Si 0.59 5.81 10.08; Si -4.63 -3.89 10.04; Ru -0.03 8.37 -8.21; C -1.14 -4.79 10.72; Ru -0.01 -8.46 -8.28; Si -6.12 1.10 10.13; Al 4.50 -4.25 -10.20; Al 4.50 4.21 -10.26; Si -2.42 -6.00 10.10; Ru -0.19 6.30 -10.22; C -4.93 2.43 10.78; C -5.63 -0.62 10.70; Ru -5.86 -2.18 -10.39; Al -4.59 -4.35 -10.35; C 5.60 -0.08 10.82; Ru 5.99 1.97 -10.45; Ru 0.04 -6.31 -10.59; Si -6.89 -1.84 10.06; C -1.12 6.21 10.66; Ru -3.05 6.27 -10.34; Ru 2.94 6.37 -10.35; C 4.07 4.96 10.77; Ru 2.93 -6.36 -10.47; C -4.11 5.34 10.69; C 6.31 2.86 10.71; C 1.06 -6.84 10.74; Si -1.62 7.89 10.08; C 1.83 7.08 10.69; Si -0.18 -8.13 10.09; Al -1.56 8.41 -10.19; Al 1.45 -8.57 -10.29; C -0.39 9.15 10.68"}, "notes_on_the_results": {"doubts": ["In r²SCAN, at the interface, the cell without the guest is magnetic, which may be an artefact."]}, "run_times": ["relaxations with the learned potential PET-MAD, which propose the guest's sites, 3 runs (128 to 316 atoms): 125 to 936 s each on 16 vCPUs (AMD EPYC).", "r²SCAN relaxation, 3 runs (128 atoms): 70 to 93 s each on 8 vCPUs (AMD EPYC).", "r²SCAN single point, with a search for lower electronic states, in the DFT code (128 atoms): 162 s on 16 vCPUs (AMD EPYC).", "r²SCAN single point, with a search for lower electronic states, in the DFT code, 15 runs (128 to 316 atoms): 28 to 324 s each on one H200.", "PBEsol stresses of the perfect crystal, for its lattice, in the DFT code (2 atoms): 5 s on 16 vCPUs (AMD EPYC).", "PBEsol single point, with a search for lower electronic states, in the DFT code (128 atoms): 102 s on 16 vCPUs (AMD EPYC).", "PBEsol single point, with a search for lower electronic states, in the DFT code, 2 runs (128 to 316 atoms): 22 to 38 s each on one H100.", "RPBE stresses of the perfect crystal, for its lattice, in the DFT code (2 atoms): 5 s on 16 vCPUs (AMD EPYC).", "RPBE single point, with a search for lower electronic states, in the DFT code (128 atoms): 147 s on 16 vCPUs (AMD EPYC).", "RPBE single point, with a search for lower electronic states, in the DFT code, 2 runs (128 to 316 atoms): 21 to 42 s each on one H100.", "r²SCAN relaxation, 8 runs (316 atoms): 16 to 74 s each on one H200.", "r²SCAN relaxation, 9 runs (316 atoms): 265 to 448 s each on 16 vCPUs (AMD EPYC, Intel Xeon).", "PBEsol single point, with a search for lower electronic states, in the DFT code, 4 runs (316 atoms): 36 to 42 s each on one H200.", "RPBE single point, with a search for lower electronic states, in the DFT code, 4 runs (316 atoms): 34 to 44 s each on one H200.", "r²SCAN relaxation, 3 runs (316 to 432 atoms): 12 to 77 s each on one H100.", "r²SCAN single point, with a search for lower electronic states, in the DFT code, 5 runs (128 to 432 atoms): 33 to 202 s each on one H100."]}